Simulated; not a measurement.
{"formula": "Ca6Pd2Au", "space_group": "Immm", "property": "relaxed structure and formation energy", "method": {"name": "r²SCAN", "program": "dft", "known_error": "On alloys and other crystals with few anions or none in our tests, it missed measured formation enthalpies by 0.05 eV per atom and volumes by 1.5% on average. Its competing phases and elements may have used any of our builds. Put on one zero, their energies agreed within 0.13 meV per atom in nine of ten, but about one magnetic run in fifty ended in another state."}, "notes": ["A learned potential took the relaxation's first steps, and DFT finished it. No distortion of lower symmetry was looked for, except any that an order of spins or orbitals brings, so the crystal may be unstable against one.", "The values with spin–orbit coupling rest on a further run, with no atom moved. All the others leave it out.", "The hull is built from a list of measured and predicted phases of these elements, in the same method. Most of those were relaxed by a learned potential and then loosely by DFT, which in a few left the potential's cell as it was.", "In our tests the cohesive energies of 22 transition metals missed by 0.4 eV per atom on average, and a compound carries its elements' errors in proportion.", "The states at the Fermi level are averaged over about 0.1 eV.", "A label such as Ca1 counts that element's sites, in the structure's order.", "The formation energy is relative to fcc Ca, fcc Pd (ferromagnetic in r²SCAN, unlike the real metal; the moments lower that metal by about 10 meV per Pd atom) and fcc Au.", "Our list of phases has no other structure of this formula, so none was compared."], "structure": {"cell": {"a": 9.564, "b": 9.963, "c": 10.737}, "sites": [["Ca", "8l", 0, 0.3121, 0.2456], ["Ca", "8m", 0.1818, 0, 0.1581], ["Ca", "8n", 0.2823, 0.327, 0], ["Pd", "4g", 0, 0.1909, 0], ["Pd", "4i", 0, 0, 0.3716], ["Au", "2b", 0, 0.5, 0.5], ["Au", "2d", 0.5, 0, 0.5]], "relaxed_in": "r²SCAN", "before_relaxation": {"source": "a calculated one from the Alexandria database", "space_group": "Immm", "cell": {"a": 9.544, "b": 9.977, "c": 10.837}, "sites": [["Ca", "8l", 0, 0.3089, 0.2418], ["Ca", "8m", 0.1871, 0, 0.1608], ["Ca", "8n", 0.2828, 0.3247, 0], ["Pd", "4g", 0, 0.1759, 0], ["Pd", "4i", 0, 0, 0.3709], ["Au", "2b", 0, 0.5, 0.5], ["Au", "2d", 0.5, 0, 0.5]]}}, "values": {"formation_energy_eV_per_atom": -0.523, "energy_above_hull_meV_per_atom": 55, "cohesive_energy_eV_per_atom": 3.2, "band_gap_eV": 0.0, "states_at_fermi_level_per_eV_per_atom": 0.59, "unenhanced_sommerfeld_coefficient_mJ_per_K2_per_mol_of_atoms": 1.4, "density_g_per_cm3": 4.22, "volume_Å3_per_atom": 28.42, "magnetic_order": "none", "formation_energy_with_spin_orbit_eV_per_atom": -0.523, "band_gap_with_spin_orbit_eV": 0.0, "states_at_fermi_level_with_spin_orbit_per_eV_per_atom": 0.59, "dimensions_of_bonding": 3, "is_polar": false, "nearest_neighbours_Å": {"Pd–Pd": 2.76, "Ca–Pd": 2.88, "Pd–Au": 3.08, "Ca–Au": 3.2}, "neighbours": {"Ca1": "2 Pd at 2.90 and 3.39 Å, 2 Au at 3.23 and 3.31 Å and 9 Ca at 3.68 to 3.78 Å", "Ca2": "3 Pd (1 at 2.88 and 2 at 3.09 Å), 8 Ca at 3.39 to 3.80 Å and 1 Au at 3.48 Å", "Ca3": "3 Pd (1 at 3.02 and 2 at 3.03 Å), 2 Au at 3.20 and 3.87 Å and 7 Ca at 3.45 to 3.80 Å", "Pd1": "8 Ca (2 at 2.90, 2 at 3.02 and 4 at 3.09 Å) and 1 Au at 3.08 Å", "Pd2": "1 Pd at 2.76 Å and 8 Ca (2 at 2.88, 4 at 3.03 and 2 at 3.39 Å)", "Au1": "12 Ca (4 at 3.31, 4 at 3.48 and 4 at 3.87 Å) [icosahedron]", "Au2": "2 Pd at 3.08 Å and 8 Ca (4 at 3.20 and 4 at 3.23 Å)"}, "lowest_mixture_of_other_formulas": [{"formula": "Ca5Pd2Au", "space_group": "I4/mcm", "share_of_atoms": 0.533, "formation_energy_eV_per_atom": -0.635, "structure_is_from": "Alexandria"}, {"formula": "Ca5Pd2", "space_group": "C2/c", "share_of_atoms": 0.311, "formation_energy_eV_per_atom": -0.484, "structure_is_from": "the Materials Project"}, {"formula": "Ca5Au2", "space_group": "C2/c", "share_of_atoms": 0.156, "formation_energy_eV_per_atom": -0.573, "structure_is_from": "the Materials Project"}], "energy_above_that_mixture_meV_per_atom": 55}, "notes_on_the_results": {"notes": ["No lower state came from starting with parallel or opposed spins. The first, coarse run had moments, which died in the relaxation."]}, "run_times": {"relaxation_and_ground_state": ["The learned potential PET-MAD, first guess at the structure, which DFT may not use (18 atoms): 9 s on 4 vCPUs (AMD EPYC).", "r²SCAN single point, 2 runs (18 atoms): 29 s (72 k-points, light settings) and 70 s (3×3×3 k-mesh, spin-polarised) on 4 vCPUs (Intel Xeon).", "r²SCAN single point, 10 runs (18 atoms): from 12 s to 76 s (both of those: 72 k-points, spin-polarised, light settings) on 16 vCPUs (Intel Xeon), summing to 5.4 min.", "r²SCAN relaxation, 2 runs (18 atoms, 96 k-points, spin-polarised, 7 steps): 83 s each on 16 vCPUs (Intel Xeon).", "r²SCAN single point with band energies (18 atoms, 96 k-points, bands at 95 k-points): 51 s on 16 vCPUs (Intel Xeon).", "r²SCAN single point with density of states (18 atoms, 45 k-points, 360-point k-mesh for the density of states): 27 s on 16 vCPUs (Intel Xeon).", "r²SCAN+SOC single point with density of states (18 atoms, 45 k-points, 360-point k-mesh for the density of states): 1.9 min on 16 vCPUs (Intel Xeon).", "Together these used 3.2 vCPU-hours."]}}